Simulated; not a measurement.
{"formula": "Y2Ni3Sn5", "space_group": "Cmc2_1", "property": "relaxed structure and formation energy", "method": {"name": "r²SCAN", "program": "dft", "known_error": "On alloys and other crystals with few anions or none in our tests, it missed measured formation enthalpies by 0.05 eV per atom and volumes by 1.5% on average. Its competing phases and elements may have used any of our builds. Put on one zero, their energies agreed within 0.13 meV per atom in nine of ten, but about one magnetic run in fifty ended in another state."}, "notes": ["A learned potential took the relaxation's first steps, and DFT finished it. No distortion of lower symmetry was looked for, except any that an order of spins or orbitals brings, so the crystal may be unstable against one.", "The values with spin–orbit coupling rest on a further run, with no atom moved. All the others leave it out.", "The hull is built from a list of measured and predicted phases of these elements, in the same method. Most of those were relaxed by a learned potential and then loosely by DFT, which in a few left the potential's cell as it was.", "In our tests the cohesive energies of 22 transition metals missed by 0.4 eV per atom on average, and a compound carries its elements' errors in proportion.", "The states at the Fermi level are averaged over about 0.1 eV.", "A label such as Y1 counts that element's sites, in the structure's order.", "The formation energy is relative to hcp Y (ferromagnetic in r²SCAN, unlike the real metal; the moments lower that metal by about 40 meV per Y atom), ferromagnetic fcc Ni and grey Sn.", "r²SCAN puts grey tin, the reference for Sn, about 0.1 eV per atom too far below white tin, the metal (against the real difference in Mehl et al., arXiv:2010.07168). So a metal's formation energy can be about 0.1 eV too high for each Sn atom, as our fit to measured intermetallics also finds, with a wide scatter. That changes its energy above the hull only where elemental Sn is a competing phase."], "caution": "Some of these results are doubtful; see the notes after them.", "values": {"formation_energy_eV_per_atom": -0.481, "energy_above_hull_meV_per_atom": 41, "cohesive_energy_eV_per_atom": 4.33, "band_gap_eV": 0.0, "states_at_fermi_level_per_eV_per_atom": 0.37, "unenhanced_sommerfeld_coefficient_mJ_per_K2_per_mol_of_atoms": 0.88, "density_g_per_cm3": 7.86, "volume_Å3_per_atom": 20.01, "magnetic_order": "none", "formation_energy_with_spin_orbit_eV_per_atom": -0.479, "band_gap_with_spin_orbit_eV": 0.0, "states_at_fermi_level_with_spin_orbit_per_eV_per_atom": 0.37, "dimensions_of_bonding": 3, "is_polar": true, "nearest_neighbours_Å": {"Ni–Sn": 2.53, "Y–Ni": 2.76, "Y–Sn": 3.11}, "neighbours": {"Y1": "5 Ni (1 at 2.76, 2 at 3.00 and 2 at 3.32 Å) and 8 Sn at 3.11 to 3.29 Å", "Y2": "11 Sn at 3.11 to 3.87 Å and 6 Ni at 3.24 to 3.64 Å", "Ni1": "6 Sn at 2.55 to 2.86 Å and 3 Y (1 at 2.76 and 2 at 3.24 Å)", "Ni2": "7 Sn at 2.61 to 2.82 Å and 2 Y at 3.50 Å", "Ni3": "5 Sn at 2.53 to 2.76 Å and 4 Y (2 at 3.00 and 2 at 3.32 Å)", "Sn1": "3 Ni (2 at 2.53 and 1 at 2.64 Å), 4 Y (2 at 3.12 and 2 at 3.20 Å) and 3 Sn (2 at 3.20 and 1 at 3.31 Å)", "Sn2": "4 Ni (1 at 2.55, 2 at 2.71 and 1 at 2.82 Å), 5 Sn (1 at 3.03, 2 at 3.11 and 2 at 3.31 Å) and 3 Y (2 at 3.17 and 1 at 3.55 Å)", "Sn3": "3 Ni (2 at 2.61 and 1 at 2.70 Å), 4 Sn (1 at 3.03, 2 at 3.11 and 1 at 3.31 Å) and 3 Y (2 at 3.11 and 1 at 3.36 Å)", "Sn4": "4 Ni (1 at 2.64, 1 at 2.70 and 2 at 2.86 Å), 7 Sn at 3.04 to 3.66 Å and 4 Y (2 at 3.26, 1 at 3.77 and 1 at 3.87 Å)", "Sn5": "4 Ni (1 at 2.66, 2 at 2.69 and 1 at 2.76 Å), 3 Sn (1 at 3.04 and 2 at 3.20 Å) and 5 Y (2 at 3.11, 2 at 3.29 and 1 at 3.40 Å)"}, "shortest_distances_of_other_pairs_Å": {"Y–Y": 3.82}, "lowest_mixture_of_other_formulas": [{"formula": "YNiSn2", "space_group": "Pnma", "share_of_atoms": 0.8, "formation_energy_eV_per_atom": -0.6, "structure_is_from": "the Materials Project"}, {"formula": "NiSn", "space_group": "P6_3/mmc", "share_of_atoms": 0.2, "formation_energy_eV_per_atom": -0.21}], "energy_above_that_mixture_meV_per_atom": 41}, "structure": {"cell": {"a": 4.322, "b": 25.907, "c": 7.15}, "sites": [["Y", "4a", 0, 0.0258, 0], ["Y", "4a", 0, 0.328, 0.0058], ["Ni", "4a", 0, 0.1055, 0.7432], ["Ni", "4a", 0, 0.2783, 0.5295], ["Ni", "4a", 0, 0.4502, 0.7778], ["Sn", "4a", 0, 0.0928, 0.3763], ["Sn", "4a", 0, 0.2021, 0.8111], ["Sn", "4a", 0, 0.2143, 0.232], ["Sn", "4a", 0, 0.3799, 0.499], ["Sn", "4a", 0, 0.452, 0.1633]], "relaxed_in": "r²SCAN", "before_relaxation": {"source": "a calculated one from the Alexandria database", "space_group": "Cmc2_1", "cell": {"a": 4.346, "b": 26.164, "c": 7.211}, "sites": [["Y", "4a", 0, 0.0256, 0], ["Y", "4a", 0, 0.3279, 0.0111], ["Ni", "4a", 0, 0.1056, 0.7424], ["Ni", "4a", 0, 0.2777, 0.5313], ["Ni", "4a", 0, 0.451, 0.7792], ["Sn", "4a", 0, 0.0932, 0.3753], ["Sn", "4a", 0, 0.2025, 0.8122], ["Sn", "4a", 0, 0.2132, 0.2351], ["Sn", "4a", 0, 0.3797, 0.503], ["Sn", "4a", 0, 0.4519, 0.1641]]}}, "notes_on_the_results": {"notes": ["Learned potentials relaxed some other structures of this formula and put them higher, and DFT didn't calculate them, so one may still be lower. The nearest is in space group Ibam, and is estimated to lie about 30 meV per atom higher.", "The relaxed crystal is itself among the listed phases, one from Alexandria.", "No lower state came from starting with parallel spins."]}, "run_times": {"relaxation_and_ground_state": ["The learned potential PET-OMat, first guess at the structure, which DFT may not use (20 atoms): 11 s on 4 vCPUs (Intel Xeon).", "r²SCAN single point, 5 runs (20 atoms): from 36 s (135 k-points, light settings) to 1.7 min (135 k-points, spin-polarised, light settings) on 4 vCPUs, summing to 5.5 min.", "r²SCAN relaxation (20 atoms, 120 k-points, 5 steps): 3.0 min on 4 vCPUs (Intel Xeon Platinum 8259CL).", "r²SCAN single point with band energies (20 atoms, 120 k-points, bands at 123 k-points): 3.8 min on 4 vCPUs (Intel Xeon 6975P-C).", "r²SCAN single point with density of states (20 atoms, 80 k-points, 640-point k-mesh for the density of states): 2.0 min on 4 vCPUs (Intel Xeon 6975P-C).", "r²SCAN+SOC single point with density of states (20 atoms, 80 k-points, 640-point k-mesh for the density of states): 8 s on one H100 GPU.", "Together these used 58 vCPU-minutes and 8 s of an H100."]}}